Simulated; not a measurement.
{"formula": "C6H5K2NaO7", "space_group": "P-1", "property": "point defect", "of": {"defect": "N on O's site", "site": ["O", "2i", 0.4071, 0.0912, 0.2023]}, "method": {"name": "HSE06 supercell at one k-point, with the atoms held where r²SCAN+rVV10 left them after a search in PBEsol, and corrected for its size", "program": "VASP 6.6.1, with our DFT code for the band gap and the permittivities, and pydefect 0.10.1 for the correction"}, "notes": ["Only the nearest neighbours are listed, so longer bonds may be left out.", "The remaining notes are on the crystal's structure and ground state.", "The gap in r²SCAN+rVV10 is typically 20 to 30% too narrow, by our tests."], "caution": "Some of these results are doubtful; see the notes after them.", "values": {"host_band_gap_eV": 6.24, "stable_charges": [1, 0, -1], "transition_levels": [{"charges": "+1/0", "above_valence_band_eV": 2.41, "below_conduction_band_eV": 3.83}, {"charges": "0/-1", "above_valence_band_eV": 3.64, "below_conduction_band_eV": 2.6}]}, "structure": {"cell": {"a": 5.444, "b": 7.608, "c": 11.073, "alpha": 82.37, "beta": 88.73, "gamma": 83.83}, "sites": [["K", "2i", 0.2363, 0.4572, 0.1369], ["K", "2i", 0.2511, 0.635, 0.4129], ["Na", "2i", 0.2481, 0.1289, 0.4038], ["H", "2i", 0.0084, 0.8225, 0.8172], ["H", "2i", 0.0419, 0.1187, 0.8671], ["H", "2i", 0.2643, 0.0016, 0.9697], ["H", "2i", 0.2761, 0.7025, 0.8853], ["H", "2i", 0.3482, -0.0253, 0.192], ["C", "2i", 0.2041, 0.7845, 0.8023], ["C", "2i", 0.2392, 0.0775, 0.8785], ["C", "2i", 0.2374, 0.6733, 0.6962], ["C", "2i", 0.2709, 0.0563, 0.656], ["C", "2i", 0.3333, 0.9546, 0.7839], ["C", "2i", 0.3759, 0.2429, 0.8767], ["O", "2i", 0.0493, 0.0673, 0.6227], ["O", "2i", 0.0462, 0.6206, 0.6553], ["O", "2i", 0.2623, 0.3783, 0.9138], ["O", "2i", 0.3999, 0.7667, 0.1588], ["O", "2i", 0.4071, 0.0912, 0.2023], ["O", "2i", 0.4415, 0.1222, 0.5933], ["O", "2i", 0.452, 0.6426, 0.654]], "relaxed_in": "r²SCAN+rVV10", "starting_structure": "a measured one from the Crystallography Open Database"}, "ground_state": {"method": "r²SCAN+rVV10", "program": "our DFT code", "energy_above_hull_meV_per_atom": 104, "magnetic_order": "none"}, "notes_on_the_results": {"notes": ["Charges from +1 to −1 were calculated, in a supercell of 126 atoms whose images lie 9.8 Å apart. There, at one mean-value k-point, away from Γ, VASP relaxed eleven defect structures with PBEsol, and then, with r²SCAN+rVV10, the best at each charge that the defect held. A relaxation stops, often at its first step in the second functional, once it is predicted to gain under 4 meV more in the first or 8 meV in the second, and that gain is counted. One that runs out of steps may have up to 50 meV left. The size correction (after Kumagai and Oba) uses a static permittivity of 4.3 to 5.7 by axis. Of three sites it is on the one that is lowest at a charge of −1, by 0.46 and 0.64 eV in PBEsol. Its other charges were started only there, and on another site its levels may differ. Of the seven sites that O has, only three were calculated.", "VASP then ran HSE06 on three of the defect's structures and on the perfect cell, with the atoms held. Those are the states that were stable in r²SCAN or might become so, and the hybrid hasn't tested any other charge. The valence-band top is the perfect cell's highest level, moved by r²SCAN's step from its k-point to the true top, and the gap of 6.2 eV is HSE06's by our DFT code.", "As the Fermi level rises through the gap, the defect's charge goes from +1 to 0, then −1. (+1/0) lies 2.41 eV above the valence-band top and 3.83 eV below the conduction-band bottom. (0/−1) lies 3.64 eV above the valence-band top and 2.60 eV below the conduction-band bottom.", "Counting from the valence-band top, the study from r²SCAN+rVV10's energies, in the same gap, has (+1/0) at 2.35 eV; (0/−1) at 3.62 eV.", "At a charge of −1, it has 1 H at 1.02 Å, where O had 1 H at 0.99 Å. At a charge of 0, with one unpaired electron and 78% of the atoms' spin on one N, it has 1 H at 1.03 Å, where O had 1 H at 0.99 Å. At a charge of +1, it has 1 H at 1.03 Å, where O had 1 H at 0.99 Å, and 2 C atoms have moved 0.6 to 0.7 Å off their sites.", "HSE06 often makes so wide a gap too narrow, by a few tenths of an eV or, in the widest, by over 2 eV, so levels may lie further from one edge or both than is given, and one just inside the true gap may be missed."], "on_the_method": {"known_error": "Only two deep acceptors' levels were checked, which were 0.06 and 0.13 eV deeper than measured."}}, "run_times": {"this_property": ["Our DFT code, r²SCAN single point, 2 runs (42 atoms): 9 s (24 k-points) and 18 s (100 k-points) on 16 vCPUs (AMD EPYC).", "Our DFT code, r²SCAN single point with band energies, 2 runs (42 atoms, 24 k-points): 18 s (bands at 67 k-points) and 22 s (bands at 110 k-points) on 16 vCPUs (AMD EPYC).", "Our DFT code, HSE06 single point with band energies (42 atoms, 18 k-points, bands at 4 k-points): 4.5 min on 16 vCPUs (Intel Xeon).", "Our DFT code, r²SCAN single point with band energies (42 atoms, 50 k-points, bands at 4 k-points): 30 s on 16 vCPUs (Intel Xeon).", "Our DFT code, r²SCAN DFPT Γ-point phonons, permittivity and Born charges with their ground state (42 atoms, 24 k-points, further k-points of its own for the field's response): 4.9 min on 16 vCPUs (Intel Xeon).", "pydefect, finite-size charge corrections, 12 runs: 2 to 3 s each on 4 vCPUs (AMD EPYC), summing to 31 s.", "Its runs, timed or not, include those on the perfect crystal, and the semilocal search for the defect's structures."]}}